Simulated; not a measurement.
{"film": "Rh", "face": "Rh(111)", "precursor": "Rh(EtCp)(cod)", "co_reactants": ["N2O"], "abbreviations": {"EtCpH": "1-ethylcyclopentadiene, C7H10", "EtCp": "ethylcyclopentadienyl, C7H9", "cod": "1,5-cyclooctadiene, C8H12"}, "about": "A calculated cycle of thermal atomic layer deposition (ALD), in growth on one face of the film itself, so it says nothing of nucleation on another material. Its values are calculated, and use a measurement only where they say so. The precursor and the process may never have been tried, and volatility wasn't calculated. * marks an adsorbed species, (g) a gas and (s) a solid. Formulas show which atoms are joined, and no multiple bonds.", "caveat": "In rev-vdW-DF2's tests of this slab with Cl, CO and an adatom, a finer k-mesh than the energies' moved an energy of adsorption by up to 0.01 eV (0.6%), a wider cell (where the site was the same) by 0.04 eV (2.1%), and more held layers by 0.06 eV (3.0%), where the percentages are of those energies' mean size. The clean slab has no moment in rev-vdW-DF2, but r²SCAN+rVV10 has a magnetic state that is 3 meV an atom lower, which isn't used.", "series": ["Thermal ALD on Rh(111) with N2O, in which the metal's precursor changes", "Thermal ALD on Rh(111) from Rh(EtCp)(cod), in which the co-reactant changes", "Thermal ALD from Rh(EtCp)(cod) and N2O, in which the film or its face changes"], "conditions": "Rh(EtCp)(cod) at 10 Pa for 2 s, then N2O at 100 Pa for 10 s, each followed by 5 s in vacuum.", "method": {"slab": "The slab was cut from the crystal at rev-vdW-DF2's lattice (a = 3.811 Å), and is 6.6 Å thick, with its lowest 50% of atoms held.", "dft": "Plane-wave PAW DFT in our DFT code. Each adsorbed fragment and each step was calculated alone on a slab about 11 to 14 Å wide. Learned potentials proposed poses and paths, and rev-vdW-DF2 gave the structures and the adsorbates' harmonic vibrations. r²SCAN+rVV10, optB88-vdW and RPBE are single points on those. optB88-vdW is close kin to rev-vdW-DF2, so their agreement shows little. RPBE has no dispersion, and can leave a molecule unbound on those structures, which acts as a false barrier to its landing, so its kinetics means little for bulky precursors.", "network": "The steps were listed by rule: the loss of each ligand, the scissions of small fragments, chosen transfers of H and of ligands, and the ways to volatile products. A step outside that list may be faster. A metal complex or silane that any of our cycles doses is taken only in the pose in which it lands, even where a step makes it on the face. Some have a form that is lower by 0.2 to about 2 eV, so such a step can be far too slow. A larger ligand breaks down only by the one or two routes that a rough search with the learned potential PET-MAD found easiest, and takes H in one order. That choice matters: for one Ru precursor, adding other cycles' carbon fragments cut the growth 7 to 600 times, and the precursor's own deposition thousands of times.", "rates": "Harmonic transition-state theory, on the adsorbates' own modes less a saddle's lowest, with those under 50 cm⁻¹ raised to that, and ideal gases with their full entropy. There's no tunnelling, and equivalent paths count once. Diffusion and a molecule's landing in its adsorbed state are assumed to have no barrier. An atom joins or leaves a solid, with no barrier, as a bare adatom. On a flat face a lone one usually lies well above the solid, so the last ligand may leave more easily at a real step or island. A metal atom can also do so with one of the face's O, as at a kink, and in a further run with one halogen. Either can give etching, which may or may not be real. Where DFT's layers of a compound film's own elements, or of Al or Zn, gather into islands, atoms also pass straight between those and the solids, which can speed etching as well as growth, though a step's values are a lone adatom's. Other atoms first have to leave theirs.", "simulation": "Our own mean-field rate equations, with 15 sites a nm² and nothing fitted to measurements, ran from the clean face for up to 100 cycles. Residues can go on building up for thousands, so even a growth that isn't marked as still changing may later fall, or stop. By-products never return, one with a metal, Si or B but no C or H leaves no faster than its vapour pressure in that functional allows (where it isn't also a reactant, and the calculated solids and 100 Pa of O2 can make it up; RPBE's is often many powers of ten above the others', and can give false etching), and the face keeps its structure. In a cycle, residues stay on top and block the face, and a solid that their chemical potentials favour is only noted. The precursor was also run by itself, on the steps that all its cycles on this face share, and once more with its metal's carbides, nitrides, oxides and phosphides free to grow and one atomic layer of the film within reach. Any carbon of its own can also become graphite, with no barrier, in a third such run, and in no other. In those three its own O, and its N except on a nitride, are crowded as its other fragments are. No other solid has a surface of its own, so the model can miss the growth of an oxide that ends a real window. The cycles ended sooner only where they repeated exactly, or were very slow to integrate. Any others are marked as still changing if their deposit varied by over 5% plus 0.005 atoms a nm² in the last 30, unless they swing. A swing's mean can depend on the time steps. Bare foreign adatoms that are under 1e-20 a site name no solid, unless the face also holds islands of them, or bare carbon chains.", "crowding": "A fragment's binding weakens as in DFT's layers of it, or of one with the same two or more atoms other than H, and steeply beyond the densest, which a small cell can make too sharp for a large ligand. Any other, and NH3, is raised by the layer's spreading pressure times its van der Waals footprint, and if it's volatile by at most its binding. Any attraction in DFT's layers is left out, unless single atoms gather into islands. A gas with a calculated vapour pressure counts as volatile above 1e-4 Pa, a sharp switch that can itself start or stop the growth. Only this cycle's own layers lend their curves, so another cycle on this face may crowd the same fragment differently. A molecule that may lie on top of the layer takes almost no room, so one that evaporates slowly can pile up past a layer. A metal complex's saddle is raised as its reactants are, and any other by the mean of its two sides. There are no hydrogen bonds between unlike species, so NH3 and H2O are hindered too much. In 5678 of our rev-vdW-DF2 calculations of a fragment or a saddle in a layer of another, made after this rule was chosen, the mean rise was 0.52 eV, and 0.80 eV by this rule, whose mean error was 0.50 eV (77% of the rises' mean size). 40% of those layers were of O, CO, Cl or F, and 75% on pure metals. A full layer can jam, since a step's products need their whole size in it, which can give a false lack of growth. Growth can be very sensitive to those sizes: making one residue 7% smaller cut one cycle's a hundredfold, and giving fragments that differ only in H their own sizes, in place of one, moved some onsets by over 200 K, in several functionals alike. The model also assumes that H crowds only H, that bare metal atoms crowd only each other, that a co-reactant's own O, N, halogen, Si, B, Al or Zn species crowd only each other (but for O beside a halide or oxide precursor), and that all the rest crowd each other. In DFT's layers those groups do crowd each other. The assumption stands in for a real layer's defects and for reactions on top of it, so the groups' amounts can add up to more than a real face holds. One further run has a single group. Where a layer was calculated in two cells, and its lone fragment binds more strongly in the wider one than in the narrower, that gain is left out, as is any smaller repulsion."}, "checks_against_measurements": ["This model missed our pass mark against published processes (70% of each outcome right, and temperatures within 50 K, better than guessing their median and 75% in order). So did an earlier version, whose cases guided its changes. It ran at its own doses, on flat faces, and is fitted to no case, but wasn't built blind to any. Growth counted, self-limited or not, at any temperature that the paper tried, unless one foreign solid stayed favoured. The figures are rev-vdW-DF2's. Its new cases are too few for a pass. Of 6 processes that grew the metal, it grew it in 3, but all of those are just old cases with one more dose. In 6 that grew an oxide or a nitride, it grew no metal, but nothing else either. For 7 precursors, its temperatures of decomposition were a mean 219 K from the published ones (42% of the absolute temperature; +162 K with its sign), or 120 K (23%; +40 K) if their carbon can become graphite, against 85 K for guessing their median. Many of the published ones are only upper bounds, and one is disputed. On the old cases, which are no test of the changes, it grew the metal in 19 of the 24 that did (RPBE in 4, and rev-vdW-DF2 in 2 if every adsorbate crowds every other), and wrongly in 3 of the 11 that didn't. It was off by 78 K (16%; +58 K) in 18 lowest reported temperatures of growth, against 47 K for guessing, and by 267 K (50%; +255 K) in 8 of decomposition, or 126 K (24%; +37 K) with graphite, against 86 K. Temperatures outside 50 to 650 °C count as those ends, and without graphite 9 of the 15 precursors didn't decompose below 650 °C. Most of the processes that grew the metal burn the ligands of Ru, Rh or Ir, and none confirms the model's growth from a chloride, or of a silicide or an aluminide.", "Against the tabulated enthalpies of 26 whole reactions of 12 precursors (halides, carbonyls and RuO₄), for each molecule of precursor, the mean absolute error was 1.57 eV (47% of the mean size) in rev-vdW-DF2, 1.59 (47%) in r²SCAN+rVV10, 1.94 (57%) in optB88-vdW and 1.76 (52%) in RPBE. Every one was too far uphill in every method, so the methods' spread doesn't show this error. VASP repeated three of them in all but RPBE, and was a further 0.05 to 0.36 eV uphill (2% to 13% of the error). In rev-vdW-DF2, 93 differences between them of over 0.3 eV (5.1 on average) were 15% off, and 95% had the right sign. So rev-vdW-DF2 missed our pass mark (0.5 eV and 15%). For 3 that burn two precursors' ligands, the mean absolute error was 5.53 eV (8.9% of the mean size) in rev-vdW-DF2, 4.46 (7.1%) in r²SCAN+rVV10, 5.67 (9.1%) in optB88-vdW and 4.88 (7.8%) in RPBE. So rev-vdW-DF2 missed our pass mark (the same).", "Against 15 barriers of small molecules on Ru, Rh, Ir and NiAl, derived from measurements (three are those of functionals that match molecular beams, one of them RPBE), the mean absolute error was 0.41 eV (46% of the mean size) in rev-vdW-DF2, 0.50 (55%) in r²SCAN+rVV10, 0.35 (39%) in optB88-vdW and 0.16 (18%) in RPBE. On average rev-vdW-DF2 put the 7 from the gas 0.56 eV (77%) too low, the 5 splittings on the surface 0.29 eV (31%) too low and the 3 recombinations 0.28 eV (22%) too high. In rev-vdW-DF2, 29 differences between them of over 0.2 eV (0.87 on average) were 58% off, and 86% had the right sign. So rev-vdW-DF2 missed our pass mark (0.2 eV and 25%, with differences under 50% off and 85% right in sign). RPBE met it. Trends between faces are barely tested. No measured case had a halogen, a precursor or a large ligand, or was on Mo or a silicide.", "Against 9 binding energies of H, O and small molecules on Ru, Rh and Ir, derived from measurements, the mean absolute error was 0.33 eV (29% of the mean size) in rev-vdW-DF2, 0.49 (43%) in r²SCAN+rVV10, 0.33 (29%) in optB88-vdW and 0.29 (25%) in RPBE. In rev-vdW-DF2, all of them were too strong. RPBE's error is mostly that of NH₃ and two alkanes, which it binds too weakly or not at all. In rev-vdW-DF2, 7 differences between them of over 0.2 eV (0.61 on average) were 25% off, and 100% had the right sign. So rev-vdW-DF2 missed our pass mark (0.2 eV and 25%, with differences under 50% off and 85% right in sign). Trends between faces are barely tested. No measured case had a halogen, a precursor or a large ligand, or was on Mo or a compound."], "this_network": {"fragments": 136, "steps": {"with a saddle": 229, "with an estimated top": 6, "left out for want of a value": 2}, "layers": 18, "left_out": ["Rh(EtCp)(cod)* + O* → Rh(EtCp)* + cyclo[CH(O)CH2CH2CHCHCH2CH2CH]*", "CH2* + O* → CH* + OH*"]}, "how_steps_are_given": "Each functional's list is the reaction energy and the barrier (electronic, in eV), and log10 of the rate constant per second at 200, 300 and 400 °C. All are for the bare face, and count from reactants that lie apart, so crowding changes them. A rate is the constant times each reactant's coverage, and a landing's is for one site at its dose's pressure. The bonds and the prefactor are rev-vdW-DF2's, and the prefactor goes with the electronic barrier at 300 °C. The lists of fastest steps rank only scissions, chosen transfers and desorption, and not additions or most other reverse steps, which may be faster.", "cycle": {"simulation": "rev-vdW-DF2's at 350 °C", "outcome": "self-limited growth", "its last cycle's balance for each Rh atom, to two figures, without traces but with side reactions, which an endless supply of gas can make huge": "Rh(EtCp)(cod)(g) + 32 N2O(g) → Rh(s) + 13 CO2(g) + 0.34 HCN(g) + 2 CO(g) + 5.7 H2(g) + 32 N2(g) + 0.42 NO(g) + 4.6 H2O(g)", "route": "One closed route along that cycle's net flows, for one unit of Rh. Others run beside it, so its net reaction needn't be the balance.", "net": {"reaction": "Rh(EtCp)(cod)(g) + 67/2 N2O(g) → Rh(s) + 15 CO2(g) + 7 H2(g) + 67/2 N2(g) + 7/2 H2O(g)", "electronic energy, and free energy at 200, 300 and 400 °C with each gas at 1 bar, in eV": {"rev-vdW-DF2": [-75.77, -95.5, -99.04, -102.65], "r²SCAN+rVV10": [-79.05, -98.79, -102.32, -105.93], "optB88-vdW": [-78.94, -98.68, -102.21, -105.82], "RPBE": [-79.38, -99.11, -102.65, -106.26]}, "agreement": "The functionals agree on the sign at 300 °C, where they differ by up to 3.61 eV, or 4% of its mean size.", "by_other_methods": {"about": "Enthalpy at 298 K, partly from measurement. The gases and the solid's free atoms are in each method, in Gaussians, with rev-vdW-DF2's vibrations. The atoms condense by their elements' measured enthalpies of sublimation (CRC Handbook, 2000), and a compound forms from its elements in rev-vdW-DF2. It has no spin–orbit coupling, whose lowering of a heavy atom would put deposition further downhill. No rate or simulation uses it. Against the tabulated enthalpies of 12 reductions of gaseous halides and oxides by H₂, the mean absolute error was 0.46 eV (20% of the mean size) in ωB97M-V, 0.55 (23%) in ωB97M(2) and 0.35 (15%) in CCSD(T). So ωB97M-V missed our pass mark (0.5 eV and 15%). On the 26 reactions by which the slabs' methods were checked, the mean absolute error was 0.72 eV (21% of the mean size) in ωB97M-V, 0.85 (25%) in ωB97M(2) and 0.32 (9.4%) in CCSD(T). On the 3 that burn ligands, the mean absolute error was 1.68 eV (2.7% of the mean size) in ωB97M-V, 1.68 (2.7%) in ωB97M(2) and 0.32 (2.1%) in CCSD(T) (on the 1 that gave a value). No scored case had Rh or Ir.", "enthalpy_at_25_°C_eV": {"CCSD(T)": -101.09, "ωB97M-V": -101.18, "ωB97M(2)": -99.51}}}, "doses": [{"dose": "Rh(EtCp)(cod)", "sum": "Rh(EtCp)(cod)(g) → Rh(s) + CCHCHC(C)CHC* + 2 CCHCHC* + 7 H2(g)", "steps": [{"step": "Rh(EtCp)(cod)(g) → Rh(EtCp)(cod)*", "rev-vdW-DF2": [-1.56, 0.0, 3.7, 3.6, 3.6], "r²SCAN+rVV10": [-1.96, 0.0, 3.7, 3.6, 3.6], "optB88-vdW": [-1.63, 0.0, 3.7, 3.6, 3.6], "RPBE": [0.37, 0.37, -5.2, -4.4, -3.8]}, {"step": "Rh(EtCp)(cod)* → Rh(cyclo[C(CHCH3)CHCHCHCH])(cod)* + H*", "rev-vdW-DF2": [-1.87, 0.33, 10.4, 10.8, 11.1], "r²SCAN+rVV10": [-2.1, 0.25, 11.3, 11.5, 11.7], "optB88-vdW": [-1.77, 0.48, 8.8, 9.5, 10.0], "RPBE": [-0.56, 0.69, 6.6, 7.6, 8.4], "bonds_at_the_saddle": "C–H 1.43 Å", "log10_prefactor": 13.7}, {"step": "Rh(cyclo[C(CHCH3)CHCHCHCH])(cod)* → Rh(cod)* + cyclo[C(CHCH3)CHCHCHCH]*", "rev-vdW-DF2": [-0.7, 0.05, 12.8, 12.9, 12.9], "r²SCAN+rVV10": [-0.78, 0.04, 12.9, 13.0, 13.0], "optB88-vdW": [-0.7, 0.05, 12.8, 12.9, 13.0], "RPBE": [-1.11, 0.03, 13.0, 13.1, 13.1], "bonds_at_the_saddle": "Rh–C 2.34 Å", "log10_prefactor": 13.3}, {"step": "Rh(cod)* → Rh(cyclo[CH2CH2CHCHCH2CHCHCH])* + H*", "rev-vdW-DF2": [0.12, 0.98, 3.3, 4.9, 6.0], "r²SCAN+rVV10": [0.09, 0.9, 4.1, 5.5, 6.6], "optB88-vdW": [0.18, 1.06, 2.4, 4.2, 5.4], "RPBE": [0.2, 1.36, -0.8, 1.5, 3.2], "bonds_at_the_saddle": "C–H 1.18 Å", "log10_prefactor": 13.5}, {"step": "Rh(cyclo[CH2CH2CHCHCH2CHCHCH])* → Rh* + cyclo[CH2CH2CHCHCH2CHCHCH]*", "note": "Its top is the highest of several saddles.", "rev-vdW-DF2": [0.19, 1.14, 1.4, 3.3, 4.5], "r²SCAN+rVV10": [-0.02, 1.01, 2.8, 4.4, 5.5], "optB88-vdW": [0.3, 1.21, 0.6, 2.6, 4.0], "RPBE": [1.02, 1.96, -7.3, -4.0, -1.6], "bonds_at_the_saddle": "Rh–C 2.02 Å", "log10_prefactor": 13.3}, {"step": "cyclo[CH2CH2CHCHCH2CHCHCH]* → cyclo[CH2CHCHCHCH2CHCHCH]* + H*", "rev-vdW-DF2": [-0.43, 0.4, 9.9, 10.5, 10.9], "r²SCAN+rVV10": [-0.5, 0.38, 10.1, 10.6, 11.0], "optB88-vdW": [-0.34, 0.5, 8.9, 9.6, 10.2], "RPBE": [-0.25, 0.55, 8.4, 9.2, 9.8], "bonds_at_the_saddle": "C–H 1.48 Å", "log10_prefactor": 14.0}, {"step": "cyclo[CH2CHCHCHCH2CHCHCH]* → cyclo[CCHCH2CHCHCHCH2CH]* + H*", "rev-vdW-DF2": [0.06, 0.55, 8.6, 9.4, 10.0], "r²SCAN+rVV10": [0.03, 0.55, 8.5, 9.3, 9.9], "optB88-vdW": [0.13, 0.62, 7.8, 8.7, 9.4], "RPBE": [0.11, 0.61, 7.9, 8.8, 9.5], "bonds_at_the_saddle": "C–H 1.62 Å", "log10_prefactor": 14.2}, {"step": "cyclo[CCHCH2CHCHCHCH2CH]* → cyclo[CCCH2CHCHCHCH2CH]* + H*", "rev-vdW-DF2": [-0.12, 0.45, 9.4, 10.1, 10.5], "r²SCAN+rVV10": [-0.14, 0.46, 9.3, 10.0, 10.4], "optB88-vdW": [-0.06, 0.51, 8.8, 9.5, 10.1], "RPBE": [-0.08, 0.5, 8.9, 9.6, 10.1], "bonds_at_the_saddle": "C–H 1.57 Å", "log10_prefactor": 14.0}, {"step": "cyclo[CCCH2CHCHCHCH2CH]* → cyclo[CCCH2CHCHCCH2CH]* + H*", "rev-vdW-DF2": [-0.08, 0.58, 8.2, 9.0, 9.6], "r²SCAN+rVV10": [-0.11, 0.59, 8.0, 8.9, 9.5], "optB88-vdW": [0.08, 0.73, 6.6, 7.7, 8.5], "RPBE": [0.13, 0.79, 6.0, 7.2, 8.1], "bonds_at_the_saddle": "C–H 1.52 Å", "log10_prefactor": 14.1}, {"step": "cyclo[CCCH2CHCHCCH2CH]* → cyclo[CCCH2CHCHCCHCH]* + H*", "rev-vdW-DF2": [-0.29, 0.53, 9.0, 9.7, 10.3], "r²SCAN+rVV10": [-0.36, 0.49, 9.4, 10.1, 10.6], "optB88-vdW": [-0.18, 0.66, 7.6, 8.6, 9.3], "RPBE": [-0.19, 0.64, 7.9, 8.8, 9.5], "bonds_at_the_saddle": "C–H 1.49 Å", "log10_prefactor": 14.4}, {"step": "cyclo[CCCH2CHCHCCHCH]* → cyclo[CCCHCHCCHCHCH]* + H*", "rev-vdW-DF2": [-0.32, 0.69, 7.0, 8.1, 8.8], "r²SCAN+rVV10": [-0.42, 0.64, 7.4, 8.4, 9.2], "optB88-vdW": [-0.28, 0.76, 6.1, 7.4, 8.3], "RPBE": [-0.28, 0.75, 6.2, 7.5, 8.3], "bonds_at_the_saddle": "C–H 1.48 Å", "log10_prefactor": 14.1}, {"step": "cyclo[CCCHCHCCHCHCH]* → CCHCHCHCCHCHC*", "rev-vdW-DF2": [-0.56, 0.98, 3.1, 4.8, 6.1], "r²SCAN+rVV10": [-0.74, 0.96, 3.2, 4.9, 6.2], "optB88-vdW": [-0.52, 1.02, 2.5, 4.4, 5.7], "RPBE": [-0.53, 1.0, 2.8, 4.6, 5.9], "bonds_at_the_saddle": "C–C 1.95 Å", "log10_prefactor": 13.4}, {"step": "cyclo[C(CHCH3)CHCHCHCH]* → cyclo[C(CHCH2)CHCHCHCH]* + H*", "rev-vdW-DF2": [-0.15, 0.6, 7.4, 8.3, 9.0], "r²SCAN+rVV10": [-0.24, 0.57, 7.7, 8.6, 9.2], "optB88-vdW": [-0.04, 0.71, 6.2, 7.4, 8.2], "RPBE": [0.04, 0.75, 5.9, 7.1, 7.9], "bonds_at_the_saddle": "C–H 1.34 Å", "log10_prefactor": 13.6}, {"step": "cyclo[C(CHCH2)CHCHCHCH]* → cyclo[C(CHCH)CHCHCHCH]* + H*", "rev-vdW-DF2": [0.0, 0.54, 8.7, 9.5, 10.0], "r²SCAN+rVV10": [-0.07, 0.51, 9.0, 9.7, 10.2], "optB88-vdW": [0.11, 0.64, 7.6, 8.5, 9.2], "RPBE": [0.12, 0.66, 7.4, 8.4, 9.1], "bonds_at_the_saddle": "C–H 1.61 Å", "log10_prefactor": 14.2}, {"step": "cyclo[C(CHCH)CHCHCHCH]* → cyclo[C(CHC)CHCHCHCH]* + H*", "rev-vdW-DF2": [0.0, 0.55, 8.5, 9.3, 9.9], "r²SCAN+rVV10": [-0.05, 0.56, 8.4, 9.3, 9.9], "optB88-vdW": [0.05, 0.62, 7.8, 8.8, 9.4], "RPBE": [0.02, 0.59, 8.0, 9.0, 9.6], "bonds_at_the_saddle": "C–H 1.59 Å", "log10_prefactor": 14.2}, {"step": "CCHCHCHCCHCHC* → CHCHCHC* + CCHCHC*", "rev-vdW-DF2": [0.26, 1.37, -0.4, 2.1, 3.9], "r²SCAN+rVV10": [0.2, 1.45, -1.3, 1.3, 3.2], "optB88-vdW": [0.35, 1.34, -0.1, 2.3, 4.1], "RPBE": [0.24, 1.23, 1.1, 3.3, 4.9], "bonds_at_the_saddle": "C–C 1.98 Å", "log10_prefactor": 14.1}, {"step": "cyclo[C(CHC)CHCHCHCH]* → CHCHCHC(CH)CHC*", "rev-vdW-DF2": [0.55, 1.17, 0.9, 3.0, 4.5], "r²SCAN+rVV10": [0.51, 1.19, 0.7, 2.8, 4.3], "optB88-vdW": [0.66, 1.26, -0.1, 2.2, 3.8], "RPBE": [0.67, 1.26, -0.1, 2.2, 3.8], "bonds_at_the_saddle": "C–C 1.99 Å", "log10_prefactor": 13.3}, {"step": "CHCHCHC(CH)CHC* → CCHCHC(CH)CHC* + H*", "rev-vdW-DF2": [-0.14, 0.44, 9.7, 10.4, 10.8], "r²SCAN+rVV10": [-0.21, 0.41, 10.0, 10.6, 11.0], "optB88-vdW": [-0.07, 0.51, 9.0, 9.8, 10.3], "RPBE": [-0.1, 0.49, 9.2, 9.9, 10.5], "bonds_at_the_saddle": "C–H 1.59 Å", "log10_prefactor": 14.2}, {"step": "CCHCHC(CH)CHC* → CCHCHC(C)CHC* + H*", "rev-vdW-DF2": [-0.15, 0.42, 10.3, 10.9, 11.3], "r²SCAN+rVV10": [-0.17, 0.44, 10.0, 10.7, 11.1], "optB88-vdW": [-0.15, 0.42, 10.2, 10.8, 11.3], "RPBE": [-0.29, 0.3, 11.5, 11.9, 12.2], "bonds_at_the_saddle": "C–H 1.59 Å", "log10_prefactor": 14.6}, {"step": "CHCHCHC* → CCHCHC* + H*", "rev-vdW-DF2": [-0.25, 0.33, 10.8, 11.2, 11.5], "r²SCAN+rVV10": [-0.31, 0.3, 11.0, 11.4, 11.7], "optB88-vdW": [-0.21, 0.38, 10.2, 10.7, 11.1], "RPBE": [-0.23, 0.36, 10.4, 10.9, 11.3], "bonds_at_the_saddle": "C–H 1.57 Å", "log10_prefactor": 14.1}, {"step": "2 H* → H2*, with no saddle by assumption", "times": "7", "note": "Many starts of H2* fell apart as they relaxed on the learned potential PET-MAD, so the simulation lets it split and rejoin with no saddle, beside any path that has one. DFT didn't test that.", "reaction_energy_eV": {"rev-vdW-DF2": 0.57, "r²SCAN+rVV10": 0.62, "optB88-vdW": 0.53, "RPBE": 0.53}}, {"step": "H2* → H2(g)", "times": "7", "rev-vdW-DF2": [0.47, 0.47, 9.4, 10.2, 10.7], "r²SCAN+rVV10": [0.65, 0.65, 7.4, 8.6, 9.3], "optB88-vdW": [0.39, 0.39, 10.3, 10.9, 11.3], "RPBE": [0.22, 0.22, 12.0, 12.3, 12.6], "log10_prefactor": 14.3}, {"step": "Rh* → Rh(s)", "reaction_energy_eV": {"rev-vdW-DF2": -1.55, "r²SCAN+rVV10": -1.62, "optB88-vdW": -1.47, "RPBE": -1.36}}]}, {"dose": "N2O", "sum": "CCHCHC(C)CHC* + 2 CCHCHC* + 67/2 N2O(g) → 15 CO2(g) + 67/2 N2(g) + 7/2 H2O(g)", "steps": [{"step": "CCHCHC(C)CHC* → CCHCHCCHC* + C*", "rev-vdW-DF2": [0.17, 1.19, 0.7, 2.9, 4.4], "r²SCAN+rVV10": [-0.02, 1.19, 0.7, 2.8, 4.4], "optB88-vdW": [0.27, 1.19, 0.7, 2.9, 4.4], "RPBE": [0.36, 1.22, 0.4, 2.6, 4.1], "bonds_at_the_saddle": "C–C 2.33 Å", "log10_prefactor": 13.3}, {"step": "N2O(g) → N2O*", "times": "67/2", "rev-vdW-DF2": [-0.6, 0.0, 5.1, 5.0, 5.0], "r²SCAN+rVV10": [-0.79, 0.0, 5.1, 5.0, 5.0], "optB88-vdW": [-0.57, 0.0, 5.1, 5.0, 5.0], "RPBE": [0.22, 0.22, -0.8, -0.3, 0.1]}, {"step": "N2O* → N2* + O*", "times": "67/2", "rev-vdW-DF2": [-2.52, 0.21, 11.7, 12.1, 12.3], "r²SCAN+rVV10": [-2.7, 0.24, 11.3, 11.8, 12.1], "optB88-vdW": [-2.65, 0.1, 12.8, 13.0, 13.1], "RPBE": [-2.58, 0.17, 12.1, 12.4, 12.6], "bonds_at_the_saddle": "N–O 1.54 Å", "log10_prefactor": 13.9}, {"step": "N2* → N2(g)", "times": "67/2", "rev-vdW-DF2": [0.64, 0.64, 9.1, 10.1, 10.8], "r²SCAN+rVV10": [0.76, 0.76, 7.8, 9.0, 9.9], "optB88-vdW": [0.63, 0.63, 9.2, 10.2, 10.9], "RPBE": [0.21, 0.21, 13.0, 13.1, 13.1], "log10_prefactor": 15.7}, {"step": "CCHCHCCHC* + O* → CCHCHC(O)CHC*", "rev-vdW-DF2": [0.36, 1.25, 0.0, 2.3, 4.0], "r²SCAN+rVV10": [0.38, 1.45, -2.2, 0.5, 2.4], "optB88-vdW": [0.33, 1.14, 1.1, 3.2, 4.8], "RPBE": [0.3, 1.11, 1.4, 3.5, 4.9], "bonds_at_the_saddle": "C–O 2.02 Å", "log10_prefactor": 13.2}, {"step": "CCHCHC(O)CHC* → CCHCO* + CHCHC*", "rev-vdW-DF2": [0.11, 0.86, 4.7, 6.3, 7.4], "r²SCAN+rVV10": [0.06, 0.98, 3.4, 5.2, 6.5], "optB88-vdW": [0.14, 0.84, 5.0, 6.5, 7.6], "RPBE": [0.04, 0.66, 6.9, 8.1, 8.9], "bonds_at_the_saddle": "C–C 1.93 Å", "log10_prefactor": 13.9}, {"step": "CCHCO* → CHC* + CO*", "rev-vdW-DF2": [-0.61, 0.63, 8.0, 9.1, 9.9], "r²SCAN+rVV10": [-0.65, 0.71, 7.1, 8.4, 9.3], "optB88-vdW": [-0.57, 0.55, 8.8, 9.8, 10.5], "RPBE": [-0.71, 0.41, 10.3, 11.0, 11.6], "bonds_at_the_saddle": "C–C 2.02 Å", "log10_prefactor": 14.7}, {"step": "CCHCHC* + O* → CCHCHCO*", "times": "2", "rev-vdW-DF2": [0.0, 1.73, -4.7, -1.5, 0.8], "r²SCAN+rVV10": [0.07, 1.94, -6.9, -3.3, -0.8], "optB88-vdW": [-0.02, 1.65, -3.8, -0.8, 1.4], "RPBE": [-0.1, 1.61, -3.4, -0.4, 1.7], "bonds_at_the_saddle": "C–O 1.89 Å", "log10_prefactor": 13.8}, {"step": "CCHCHCO* → CHCHC* + CO*", "times": "2", "rev-vdW-DF2": [-0.43, 0.87, 4.9, 6.5, 7.6], "r²SCAN+rVV10": [-0.47, 0.92, 4.3, 6.0, 7.2], "optB88-vdW": [-0.42, 0.87, 4.9, 6.5, 7.6], "RPBE": [-0.56, 0.68, 6.9, 8.1, 9.0], "bonds_at_the_saddle": "C–C 1.80 Å", "log10_prefactor": 14.1}, {"step": "CHCHC* → CCHC* + H*", "times": "3", "rev-vdW-DF2": [0.23, 0.75, 6.4, 7.6, 8.4], "r²SCAN+rVV10": [0.19, 0.75, 6.4, 7.6, 8.4], "optB88-vdW": [0.32, 0.84, 5.5, 6.8, 7.8], "RPBE": [0.29, 0.81, 5.8, 7.1, 8.0], "bonds_at_the_saddle": "C–H 1.63 Å", "log10_prefactor": 14.2}, {"step": "CCHC* → CHC* + C*", "times": "3", "rev-vdW-DF2": [-0.02, 1.13, 2.1, 4.2, 5.6], "r²SCAN+rVV10": [-0.18, 1.13, 2.2, 4.2, 5.6], "optB88-vdW": [0.04, 1.13, 2.2, 4.2, 5.6], "RPBE": [0.07, 1.18, 1.6, 3.7, 5.2], "bonds_at_the_saddle": "C–C 2.15 Å", "log10_prefactor": 14.1}, {"step": "CHC* → CH* + C*", "times": "4", "rev-vdW-DF2": [-0.45, 0.87, 3.6, 5.2, 6.3], "r²SCAN+rVV10": [-0.57, 0.85, 3.9, 5.4, 6.5], "optB88-vdW": [-0.45, 0.86, 3.7, 5.2, 6.3], "RPBE": [-0.42, 0.87, 3.6, 5.1, 6.3], "bonds_at_the_saddle": "C–C 2.29 Å", "log10_prefactor": 12.8}, {"step": "CH* → C* + H*", "times": "4", "rev-vdW-DF2": [0.28, 1.03, 3.5, 5.2, 6.4], "r²SCAN+rVV10": [0.17, 0.98, 3.9, 5.6, 6.8], "optB88-vdW": [0.35, 1.09, 2.8, 4.6, 5.9], "RPBE": [0.37, 1.1, 2.7, 4.5, 5.9], "bonds_at_the_saddle": "C–H 1.61 Å", "log10_prefactor": 14.2}, {"step": "C* + O* → CO*", "times": "12", "rev-vdW-DF2": [-0.96, 1.84, -6.1, -2.7, -0.3], "r²SCAN+rVV10": [-0.79, 2.03, -8.2, -4.4, -1.8], "optB88-vdW": [-1.0, 1.84, -6.1, -2.7, -0.3], "RPBE": [-1.24, 1.8, -5.7, -2.4, 0.0], "bonds_at_the_saddle": "C–O 1.86 Å", "log10_prefactor": 13.5}, {"step": "CO* + O* → CO2*", "times": "15", "rev-vdW-DF2": [0.95, 1.43, -2.1, 0.6, 2.5], "r²SCAN+rVV10": [1.12, 1.54, -3.2, -0.3, 1.7], "optB88-vdW": [0.86, 1.39, -1.6, 1.0, 2.9], "RPBE": [0.38, 1.36, -1.2, 1.3, 3.1], "bonds_at_the_saddle": "O–C 1.78 Å", "log10_prefactor": 13.2}, {"step": "CO2* → CO2(g)", "times": "15", "rev-vdW-DF2": [0.17, 0.17, 12.3, 12.4, 12.5], "r²SCAN+rVV10": [0.27, 0.27, 11.3, 11.6, 11.8], "optB88-vdW": [0.23, 0.23, 11.7, 11.9, 12.1], "RPBE": [-0.11, 0.0, 13.0, 13.1, 13.1], "log10_prefactor": 14.0}, {"step": "H* + O* → OH*", "times": "7", "rev-vdW-DF2": [0.29, 1.29, 0.6, 2.9, 4.5], "r²SCAN+rVV10": [0.29, 1.4, -0.6, 1.9, 3.7], "optB88-vdW": [0.25, 1.3, 0.4, 2.8, 4.4], "RPBE": [0.3, 1.27, 0.8, 3.1, 4.7], "bonds_at_the_saddle": "O–H 1.36 Å", "log10_prefactor": 14.2}, {"step": "2 OH* → H2O* + O*", "times": "7/2", "rev-vdW-DF2": [-0.26, 0.11, 12.1, 12.2, 12.2], "r²SCAN+rVV10": [-0.11, 0.26, 10.5, 10.9, 11.1], "optB88-vdW": [-0.26, 0.11, 12.1, 12.2, 12.2], "RPBE": [-0.53, 0.0, 13.0, 13.1, 13.1], "bonds_at_the_saddle": "O–H 1.32 Å, H–O 1.14 Å", "log10_prefactor": 13.2}, {"step": "H2O* → H2O(g)", "times": "7/2", "rev-vdW-DF2": [0.5, 0.5, 10.1, 10.8, 11.3], "r²SCAN+rVV10": [0.64, 0.64, 8.6, 9.6, 10.2], "optB88-vdW": [0.51, 0.51, 10.0, 10.7, 11.2], "RPBE": [0.08, 0.08, 13.0, 13.1, 13.1], "log10_prefactor": 15.2}]}]}, "competing_reactions": {"fastest_steps_of_each_reactant_and_ligand": {"Rh(EtCp)(cod)*": [{"step": "Rh(EtCp)(cod)* → Rh(cyclo[C(CHCH3)CHCHCHCH])(cod)* + H*", "values": "as above"}, {"step": "Rh(EtCp)(cod)* → Rh(cyclo[CH2CH2CHCHCH2CHCHCH])(EtCp)* + H*", "rev-vdW-DF2": [-1.77, 0.65, 7.1, 8.1, 8.8], "r²SCAN+rVV10": [-2.12, 0.65, 7.1, 8.1, 8.8], "optB88-vdW": [-1.59, 0.65, 7.0, 8.0, 8.7], "RPBE": [-0.25, 0.82, 5.3, 6.6, 7.5], "bonds_at_the_saddle": "C–H 1.57 Å", "log10_prefactor": 13.8}, {"step": "Rh(EtCp)(cod)* → Rh(cod)* + (EtCp)*", "note": "Its top isn't a converged saddle, but is held where a learned potential's was.", "rev-vdW-DF2": [-2.12, 0.65, 5.8, 6.9, 7.8], "r²SCAN+rVV10": [-2.32, 0.65, 5.7, 6.9, 7.7], "optB88-vdW": [-2.09, 0.7, 5.2, 6.5, 7.4], "RPBE": [-1.4, 0.75, 4.7, 6.0, 7.0], "log10_prefactor": 12.6}, {"step": "Rh(EtCp)(cod)* → Rh(EtCp)(cod)(g)", "rev-vdW-DF2": [1.56, 1.56, 1.2, 4.0, 6.0], "r²SCAN+rVV10": [1.96, 1.96, -3.0, 0.5, 3.0], "optB88-vdW": [1.63, 1.63, 0.5, 3.5, 5.5], "RPBE": [-0.37, 0.0, 13.0, 13.1, 13.1], "log10_prefactor": 17.8}], "N2O*": [{"step": "N2O* → N2* + O*", "values": "as above"}, {"step": "N2O* → N2O(g)", "rev-vdW-DF2": [0.6, 0.6, 10.1, 11.2, 11.9], "r²SCAN+rVV10": [0.79, 0.79, 8.1, 9.5, 10.5], "optB88-vdW": [0.57, 0.57, 10.4, 11.4, 12.1], "RPBE": [-0.22, 0.0, 13.0, 13.1, 13.1], "log10_prefactor": 16.5}, {"step": "N2O* → NO* + N*", "rev-vdW-DF2": [-1.91, 0.2, 10.8, 11.1, 11.3], "r²SCAN+rVV10": [-2.05, 0.16, 11.2, 11.4, 11.6], "optB88-vdW": [-1.86, 0.19, 10.8, 11.1, 11.3], "RPBE": [-1.74, 0.37, 8.9, 9.6, 10.0], "bonds_at_the_saddle": "N–N 1.62 Å", "log10_prefactor": 12.8}], "(EtCp)*": [{"step": "(EtCp)* → cyclo[C(CHCH3)CHCHCHCH]* + H*", "rev-vdW-DF2": [-0.46, 0.34, 10.3, 10.8, 11.2], "r²SCAN+rVV10": [-0.56, 0.31, 10.7, 11.1, 11.4], "optB88-vdW": [-0.39, 0.43, 9.4, 10.1, 10.5], "RPBE": [-0.27, 0.48, 8.9, 9.7, 10.2], "bonds_at_the_saddle": "C–H 1.42 Å", "log10_prefactor": 13.8}, {"step": "(EtCp)* + O* → cyclo[C(CHCH3)CHCHCHCH]* + OH*", "rev-vdW-DF2": [-0.17, 1.08, 2.7, 4.5, 5.8], "r²SCAN+rVV10": [-0.27, 1.16, 1.8, 3.8, 5.2], "optB88-vdW": [-0.14, 1.08, 2.7, 4.5, 5.8], "RPBE": [0.03, 1.02, 3.3, 5.0, 6.2], "bonds_at_the_saddle": "C–H 1.44 Å, H–O 1.14 Å", "log10_prefactor": 14.0}], "cod*": [{"step": "cod* → cyclo[CH2CH2CHCHCH2CHCHCH]* + H*", "rev-vdW-DF2": [-0.63, 0.23, 11.5, 11.7, 11.9], "r²SCAN+rVV10": [-0.7, 0.22, 11.5, 11.7, 11.9], "optB88-vdW": [-0.54, 0.31, 10.6, 11.0, 11.3], "RPBE": [-0.46, 0.35, 10.1, 10.6, 11.0], "bonds_at_the_saddle": "C–H 1.33 Å", "log10_prefactor": 13.7}, {"step": "cod* + O* → cyclo[CH2CH2CHCHCH2CHCHCH]* + OH*", "rev-vdW-DF2": [-0.34, 1.02, 3.6, 5.3, 6.5], "r²SCAN+rVV10": [-0.41, 1.09, 2.9, 4.7, 6.0], "optB88-vdW": [-0.29, 1.12, 2.6, 4.4, 5.8], "RPBE": [-0.16, 1.18, 1.9, 3.9, 5.3], "bonds_at_the_saddle": "C–H 1.42 Å, H–O 1.44 Å", "log10_prefactor": 14.3}, {"step": "cod* → cod(g)", "rev-vdW-DF2": [2.06, 2.06, -3.5, 0.4, 3.1], "r²SCAN+rVV10": [2.57, 2.57, -9.0, -4.1, -0.8], "optB88-vdW": [1.95, 1.95, -2.3, 1.3, 3.9], "RPBE": [-0.06, 0.0, 13.0, 13.1, 13.1], "log10_prefactor": 18.5}]}, "the_precursor_alone": {"about": "One dose and purge of the precursor on the clean face at 400 °C, in rev-vdW-DF2's simulation.", "gases_given_off_less_taken_up_per_nm2": {"H2(g)": 8.6, "Rh(EtCp)(cod)(g)": -1.2}, "left_on_each_nm2": {"CCHCHC(C)CHC*": 1.5, "CCHCHCHC*": 0.98, "CCHCHC*": 0.88}, "one_of_its_routes": "Rh(EtCp)(cod)(g) → Rh(s) + CCHCHC(C)CHC* + 2 CCHCHC* + 7 H2(g)", "steps": [{"step": "Rh(EtCp)(cod)(g) → Rh(EtCp)(cod)*", "values": "as above"}, {"step": "Rh(EtCp)(cod)* → Rh(cyclo[C(CHCH3)CHCHCHCH])(cod)* + H*", "values": "as above"}, {"step": "Rh(cyclo[C(CHCH3)CHCHCHCH])(cod)* → Rh(cod)* + cyclo[C(CHCH3)CHCHCHCH]*", "values": "as above"}, {"step": "Rh(cod)* → Rh(cyclo[CH2CH2CHCHCH2CHCHCH])* + H*", "values": "as above"}, {"step": "Rh(cyclo[CH2CH2CHCHCH2CHCHCH])* → Rh* + cyclo[CH2CH2CHCHCH2CHCHCH]*", "values": "as above"}, {"step": "cyclo[CH2CH2CHCHCH2CHCHCH]* → cyclo[CH2CHCHCHCH2CHCHCH]* + H*", "values": "as above"}, {"step": "cyclo[CH2CHCHCHCH2CHCHCH]* → cyclo[CCHCH2CHCHCHCH2CH]* + H*", "values": "as above"}, {"step": "cyclo[CCHCH2CHCHCHCH2CH]* → cyclo[CCCH2CHCHCHCH2CH]* + H*", "values": "as above"}, {"step": "cyclo[CCCH2CHCHCHCH2CH]* → cyclo[CCCH2CHCHCCH2CH]* + H*", "values": "as above"}, {"step": "cyclo[CCCH2CHCHCCH2CH]* → cyclo[CCCH2CHCHCCHCH]* + H*", "values": "as above"}, {"step": "cyclo[CCCH2CHCHCCHCH]* → cyclo[CCCHCHCCHCHCH]* + H*", "values": "as above"}, {"step": "cyclo[CCCHCHCCHCHCH]* → CCHCHCHCCHCHC*", "values": "as above"}, {"step": "cyclo[C(CHCH3)CHCHCHCH]* → cyclo[C(CHCH2)CHCHCHCH]* + H*", "values": "as above"}, {"step": "cyclo[C(CHCH2)CHCHCHCH]* → cyclo[C(CHCH)CHCHCHCH]* + H*", "values": "as above"}, {"step": "cyclo[C(CHCH)CHCHCHCH]* → cyclo[C(CHC)CHCHCHCH]* + H*", "values": "as above"}, {"step": "CCHCHCHCCHCHC* → CHCHCHC* + CCHCHC*", "values": "as above"}, {"step": "cyclo[C(CHC)CHCHCHCH]* → CHCHCHC(CH)CHC*", "values": "as above"}, {"step": "CHCHCHC(CH)CHC* → CCHCHC(CH)CHC* + H*", "values": "as above"}, {"step": "CCHCHC(CH)CHC* → CCHCHC(C)CHC* + H*", "values": "as above"}, {"step": "CHCHCHC* → CCHCHC* + H*", "values": "as above"}, {"step": "2 H* → H2*, with no saddle by assumption", "times": "7", "values": "as above"}, {"step": "H2* → H2(g)", "times": "7", "values": "as above"}, {"step": "Rh* → Rh(s)", "values": "as above"}]}, "by_thermodynamics": {"about": "Each reactant's most favourable overall reaction by itself or with the film, whatever its rate, among the calculated solids and this network's gases, by rev-vdW-DF2's free energy at 300 °C.", "Rh(EtCp)(cod)": {"reaction": "Rh(EtCp)(cod)(g) → Rh(s) + 39/4 C(s) + 21/4 CH4(g)", "electronic energy, and free energy at 200, 300 and 400 °C with each gas at 1 bar, in eV": {"rev-vdW-DF2": [-5.4, -8.44, -9.0, -9.54], "r²SCAN+rVV10": [-5.55, -8.59, -9.15, -9.69], "optB88-vdW": [-5.59, -8.63, -9.19, -9.73], "RPBE": [-4.87, -7.9, -8.46, -9.0]}, "agreement": "The functionals agree on the sign at 300 °C, where they differ by up to 0.73 eV, or 8% of its mean size."}, "N2O": {"reaction": "1/2 Rh(s) + N2O(g) → 1/2 RhO2(s) + N2(g)", "electronic energy, and free energy at 200, 300 and 400 °C with each gas at 1 bar, in eV": {"rev-vdW-DF2": [-1.69, -1.63, -1.61, -1.59], "r²SCAN+rVV10": [-1.93, -1.86, -1.84, -1.83], "optB88-vdW": [-1.89, -1.82, -1.8, -1.79], "RPBE": [-1.31, -1.25, -1.23, -1.21]}, "agreement": "The functionals agree on the sign at 300 °C, where they differ by up to 0.61 eV, or 38% of its mean size."}}, "decomposition_in_the_gas": {"method": "Single points in Gaussian bases in our DFT code, on PBE0-D3(BJ) structures, for the single steps that a search with the learned potential OrbMol-v2 found likeliest. Saddles have transition-state theory's rates, and bonds that break without one a ceiling, from rejoining at every collision. The rates are for 10 Pa of the vapour in 100 Pa of N2, and are forward ones alone, so less is lost where the products rejoin. Surfaces, chains and routes of several steps aren't counted, and can be far faster. Against 5 measured rates of silanes' and aluminium alkyls' eliminations at high pressure, the rates were off by a mean factor of 18.1 in ωB97M-V, 19.8 in PBE0-D3(BJ) and 86.0 in r²SCAN-D4. As free-energy barriers, in ωB97M-V, 8 differences between them of over 0.2 eV (0.68 on average) were 29% off, and 100% had the right sign. So ωB97M-V missed our pass mark (tenfold, with differences under 50% off and 85% right in sign). No transition metal's rate was checked, nor the slowing at low pressure. These rates aren't in the simulation.", "Rh(EtCp)(cod)": {"fastest_at_400_°C": "Rh(EtCp)(cod) → Rh(EtCp) + cod", "doubts": ["A cyclic diene can pass its hydrogens to the metal and on to another ligand, or lose them as H2, in several steps, which the total lacks.", "Some of these results are doubtful; see the notes after them."], "log10 of a ceiling on the calculated channels' forward rate per second at 200, 300 and 400 °C": {"ωB97M-V": [-15.5, -9.0, -4.5], "PBE0-D3(BJ)": [-16.2, -10.0, -5.5], "r²SCAN-D4": [-12.9, -7.2, -3.3], "ωB97M(2)": [-18.1, -11.7, -7.0]}, "notes_on_the_results": {"doubts": ["The fastest channel, Rh(EtCp)(cod) → Rh(EtCp) + cod, needs a change of spin, so its real rate may be lower by many powers of ten.", "ωB97M-V's energy of Rh(EtCp)(cod) → Rh(EtCp) + cod is 54 kJ/mol below CCSD(T)'s 402 (both electronic), so the main value is unsure."]}}, "N2O": {"fastest_at_400_°C": "N2O → N2 + O", "doubts": ["Some of these results are doubtful; see the notes after them."], "log10 of a ceiling on the calculated channels' forward rate per second at 200, 300 and 400 °C": {"ωB97M-V": [-8.2, -5.2, -3.2], "PBE0-D3(BJ)": [-12.3, -8.5, -5.9], "r²SCAN-D4": [-14.2, -10.2, -7.3], "ωB97M(2)": [-8.5, -5.5, -3.4], "CCSD(T)": [-7.4, -4.6, -2.6]}, "notes_on_the_results": {"doubts": ["The fastest channel, N2O → N2 + O, needs a change of spin, so its real rate may be lower by many powers of ten."]}}}}, "simulated_growth": {"about": "Simulated every 25 °C. Growth is the metal's atoms a nm² in the last cycle, and counts from 0.15. It's unlimited, as in chemical vapour deposition, if it's over 30 or if a dose of the precursor by itself still deposits over a quarter as much after 200 to 1,900 s of it, on the shared steps, which lack any traps or routes that this cycle's add. That deposit may then still be changing, by tenfold or more. What one reactant deposits otherwise is named at about that share, and etching is a net loss of the metal. Such rates assume an endless supply of gas. Self-limited growth needn't be saturated, since the cycle may clear the residues that stop a reactant by itself. A window is where growth is self-limited, the metal's share of the deposit is within 9 at.% of the film's, the precursor doesn't go on depositing with its residues, and no foreign solid is named. One is named only if it's favoured at the end of every dose (in unlimited growth, of the precursor's), among the elements and the incomplete set of compounds, nearly all binary, that were calculated. The face also has to hold over one atom a nm² of each of its foreign elements, even if only in whole ligands, so a solid may be favoured within a window too. Of several, the one that gains most for each of its atoms is named, though another may be more stable. All four functionals put every checked deposition from a halide, a carbonyl or RuO4 too far uphill, by about half of its enthalpy's mean size, so a lack of growth, or etching, may be false even where they agree.", "doubt": "The precursor's carbon has no sink in the model's main runs, so any that stays shuts the face, and limits the growth by assumption. A lack of deposition by the precursor alone, or a window's upper end, is therefore no sign that it's stable. In the other limit, if its carbon can also become graphite with no barrier, which may be too easy, the precursor alone first goes on depositing at 325 °C in rev-vdW-DF2. Only bare C atoms and chains become graphite, so any other fragments can jam the face, and delay that by over 100 K. At 250 °C in r²SCAN+rVV10 the cycles don't settle, but swing, and their mean is given. Such swings need the model's uniform layer, and may not be real.", "rev-vdW-DF2": {"outcomes": {"50 to 200 °C": "no growth of Rh, with solid C favoured", "225 to 250 °C": "self-limited growth, with solid C favoured", "275 to 650 °C": "self-limited growth"}, "°C": [100, 150, 200, 250, 300, 350, 400], "Rh in a cycle": [0, 0, 0, 0.57, 1.3, 1.4, 1.5], "Rh from the precursor alone, with no sink for its carbon": [0, 0, 0, 0, 0, 0, 0], "Rh from the precursor alone, if its residues can form solids, and its carbon graphite, with no barrier": [0, 0, 0, 0.0077, 0, 1.5, 2.5], "still_changing_in_the_last_cycle": "225 to 250 °C", "C left in broken ligands by its first dose": [17, 21, 21, 20, 20, 19, 19], "at_200_°C_where_the_cycles_give_no_growth": {"left_on_each_nm2": {"O*": 7.6, "CCHC*": 4.2, "CHCCH*": 0.75, "N*": 0.31}, "most_limiting_step": "CHCCH* → CHC* + CH*, in the dose and purge of N2O. Its barrier on the bare face is 1.24 eV. Made ten times faster both ways, it raises the growth a few cycles later from 0.00029 to 0.069, the most of 50 tried that pile up no residue. Over the last 20 of 200 more cycles the mean growth is 0.071 with that haste, and 0.0012 without."}}, "r²SCAN+rVV10": {"outcomes": {"50 to 250 °C": "no growth of Rh, with solid C favoured", "275 to 300 °C": "self-limited growth, with solid C favoured", "325 to 650 °C": "self-limited growth"}, "°C": [100, 150, 200, 250, 300, 350, 400], "Rh in a cycle": [0, 0, 0, 0.084, 1.1, 1.3, 1.4], "Rh from the precursor alone, with no sink for its carbon": [0, 0, 0, 0, 0, 0, 0], "Rh from the precursor alone, if its residues can form solids, and its carbon graphite, with no barrier": [0, 0, 0, 0, 0, 1.1, 2.0], "where_the_layer_swings_from_cycle_to_cycle_so_that_the_last_ones'_mean_is_given": "250 °C", "C left in broken ligands by its first dose": [17, 22, 22, 21, 20, 20, 19], "at_250_°C_where_the_cycles_give_no_growth": {"left_on_each_nm2": {"O*": 7.1, "CCHCHC*": 3.3, "N*": 0.59, "CCHC*": 0.44}}}, "optB88-vdW": {"outcomes": {"50 to 175 °C": "no growth of Rh, with solid C favoured", "200 to 225 °C": "self-limited growth, with solid C favoured", "250 to 650 °C": "self-limited growth"}, "°C": [100, 150, 200, 250, 300, 350, 400], "Rh in a cycle": [0, 0, 0.46, 1.3, 1.3, 1.5, 1.5], "Rh from the precursor alone, with no sink for its carbon": [0.017, 0, 0, 0, 0, 0, 0], "Rh from the precursor alone, if its residues can form solids, and its carbon graphite, with no barrier": [0.017, 0, 0, 0, 0, 1.3, 2.7], "C left in broken ligands by its first dose": [17, 19, 21, 20, 20, 19, 19], "at_175_°C_where_the_cycles_give_no_growth": {"left_on_each_nm2": {"O*": 7.8, "CHCCH*": 1.4, "CCHCHCHC*": 0.73, "CCHCHC*": 0.64}, "most_limiting_step": "N2O* → N2* + O*, in the dose and purge of N2O. Its barrier on the bare face is 0.10 eV. Made ten times faster both ways, it raises the growth a few cycles later from 0.08 to 0.13, the most of 55 tried that pile up no residue. Over the last 20 of 200 more cycles the mean growth is 0.14 with that haste, and 0.069 without."}}, "RPBE": {"outcomes": {"50 to 650 °C": "no growth of Rh"}, "°C": [100, 150, 200, 250, 300, 350, 400], "Rh in a cycle": [0, 0, 0, 0, 0, 0, 0], "Rh from the precursor alone, with no sink for its carbon": [0, 0, 0, 0, 0, 0, 0], "Rh from the precursor alone, if its residues can form solids, and its carbon graphite, with no barrier": [0, 0, 0, 0, 0, 0, 0], "C left in broken ligands by its first dose": [0, 0, 0, 0, 0, 0, 0], "at_400_°C_where_the_cycles_give_no_growth": {"left_on_each_nm2": {"O*": 6.8}}}, "rev-vdW-DF2, if every adsorbate crowds every other": {"50 to 275 °C": "no growth of Rh, with solid C favoured", "300 °C": "self-limited growth, with solid C favoured", "325 °C": "self-limited growth", "350 to 400 °C": "no growth of Rh, with solid RhO2 favoured", "425 to 650 °C": "self-limited growth"}}, "one_simulated_cycle": {"about": "Cycle 5 of rev-vdW-DF2's simulation at 350 °C, on each nm². Only the largest amounts are given.", "doses": [{"dose": "Rh(EtCp)(cod)", "gases_given_off_less_taken_up": {"H2(g)": 7.5, "CO(g)": 2.7, "H2O(g)": 2.6, "Rh(EtCp)(cod)(g)": -1.4, "CO2(g)": 1.1, "HCN(g)": 0.33}, "left_after_its_purge": {"CCHCHC*": 1.1, "CCHCHC(C)CHC*": 0.97, "O*": 0.77, "CCHCHCHC*": 0.72, "C*": 0.41, "CCHCHCHCCHC*": 0.17}}, {"dose": "N2O", "gases_given_off_less_taken_up": {"N2O(g)": -44, "N2(g)": 44, "CO2(g)": 16, "H2O(g)": 3.7, "NO(g)": 0.57, "H2(g)": 0.27, "HCN(g)": 0.14}, "left_after_its_purge": {"O*": 8.3, "CN*": 0.33}}]}, "simulated_window_up_to_400_°C": {"rev-vdW-DF2": "275 to 400 °C", "r²SCAN+rVV10": "325 to 400 °C", "optB88-vdW": "250 to 400 °C", "RPBE": "none", "agreement": "The functionals disagree on whether there is one.", "rev-vdW-DF2, if every adsorbate crowds every other": "325 °C", "rev-vdW-DF2, if the steps whose tops weren't found have no barrier": "275 to 400 °C", "what the precursor's own deposition leaves of each window if its carbon can also become graphite with no barrier": {"rev-vdW-DF2": "275 to 300 °C", "r²SCAN+rVV10": "325 °C", "optB88-vdW": "250 to 325 °C"}, "caveat": "Within rev-vdW-DF2's window, a long dose of the precursor by itself favours solid C. It might go on decomposing on that solid, which the model can't show, so a real window may end far lower.", "solids_within_a_cycle": "At 350 °C rev-vdW-DF2 favours solid C after Rh(EtCp)(cod), by 0.76 eV an atom; and RhO2 after N2O, by 0.07 eV an atom. The model keeps such atoms on top, for another dose to remove, so a real film may be less pure, or that solid.", "self-limited growth, without the window's other conditions": {"rev-vdW-DF2": "225 to 400 °C", "r²SCAN+rVV10": "275 to 400 °C", "optB88-vdW": "200 to 400 °C", "RPBE": "none"}}}